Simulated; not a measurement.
{"formula": "Cd2(SeO3)F2", "space_group": "Pnma", "property": "relaxed structure and formation energy", "method": {"name": "r²SCAN", "program": "dft", "known_error": "On oxides and halides in our tests, it missed measured formation enthalpies by 0.07 eV per atom and volumes by 1% on average. Its competing phases and elements may have used any of our builds. Put on one zero, their energies agreed within 0.13 meV per atom in nine of ten, but about one magnetic run in fifty ended in another state."}, "notes": ["A learned potential took the relaxation's first steps, and DFT finished it. No distortion of lower symmetry was looked for, except any that an order of spins or orbitals brings, so the crystal may be unstable against one.", "The hull is built from a list of measured and predicted phases of these elements, in the same method. Most of those were relaxed by a learned potential and then loosely by DFT, which in a few left the potential's cell as it was.", "A label such as O1 counts that element's sites, in the structure's order.", "Our list of phases has no other structure of this formula, so none was compared.", "The gap in r²SCAN is typically 20 to 30% too narrow, by our tests."], "values": {"formation_energy_eV_per_atom": -1.647, "energy_above_hull_meV_per_atom": 0, "cohesive_energy_eV_per_atom": 3.52, "band_gap_eV": 4.02, "gap_is_direct": true, "least_direct_gap_eV": 4.02, "density_g_per_cm3": 5.39, "volume_Å3_per_atom": 15.01, "magnetic_order": "none", "dimensions_of_bonding": 3, "is_polar": false, "nearest_neighbours_Å": {"Se–O": 1.7, "Cd–F": 2.23}, "neighbours": {"Cd": "3 F (1 at 2.23 and 2 at 2.26 Å) and 3 O (1 at 2.25, 1 at 2.26 and 1 at 2.33 Å) [CdF₃O₃ octahedron, angles 76 to 106°]", "Se": "3 O (2 at 1.70 and 1 at 1.73 Å) [SeO₃ trigonal pyramid]", "O1": "1 Se at 1.73 Å and 2 Cd at 2.25 Å", "O2": "1 Se at 1.70 Å and 2 Cd at 2.26 and 2.33 Å", "F": "3 Cd (1 at 2.23 and 2 at 2.26 Å)"}, "shortest_distances_of_other_pairs_Å": {"Cd–Cd": 3.56}, "lowest_mixture_of_other_formulas": [{"formula": "CdSeO3", "space_group": "Pnma", "share_of_atoms": 0.625, "formation_energy_eV_per_atom": -1.119, "structure_is_from": "the Materials Project"}, {"formula": "CdF2", "space_group": "Fm-3m", "share_of_atoms": 0.375, "formation_energy_eV_per_atom": -2.495, "structure_is_from": "the Materials Project"}], "energy_above_that_mixture_meV_per_atom": -11}, "measured": ["Measured at 153 K: a = 7.803 Å, b = 10.566 Å and c = 5.729 Å (You et al., CrystEngComm, 2019; COD 7232512). The relaxed volume is 1.7% larger. In the measured cell, the relaxed fractional coordinates put every atom within 0.03 Å of its measured place.", "Measured: volume 14.76 Å³/atom (153 K, diffraction)."], "structure": {"cell": {"a": 7.857, "b": 10.605, "c": 5.765}, "sites": [["Cd", "8d", 0.0958, 0.0687, 0.2492], ["Se", "4c", 0.3243, 0.25, 0.8563], ["O", "4c", 0.1798, 0.25, 0.0823], ["O", "8d", 0.0499, 0.6256, 0.4288], ["F", "8d", 0.1564, 0.5522, 0.9361]], "relaxed_in": "r²SCAN", "before_relaxation": {"source": "a measured one from the Crystallography Open Database", "space_group": "Pnma", "cell": {"a": 7.803, "b": 10.566, "c": 5.729}, "sites": [["Cd", "8d", 0.0961, 0.0693, 0.2488], ["Se", "4c", 0.325, 0.25, 0.8539], ["O", "4c", 0.1784, 0.25, 0.0788], ["O", "8d", 0.0494, 0.6258, 0.4259], ["F", "8d", 0.1566, 0.5514, 0.9373]]}}, "notes_on_the_results": {"notes": ["Through its 3 O and 3 F, Cd shares edges with 2 Cd, and corners with 5 Cd (Cd–O/F–Cd 117 to 128°) and 3 Se. Through its 3 O, Se shares corners with 6 Cd.", "The formation energy is relative to hcp Cd, trigonal Se, O₂ molecules and F₂ molecules.", "The relaxed crystal is itself among the listed phases, and the Materials Project or the COD lists a sample in its space group.", "No moments survive from a start with parallel spins.", "The band gap is direct, at Γ."]}, "run_times": {"relaxation_and_ground_state": ["The learned potential PET-MAD, first guess at the structure, which DFT may not use (32 atoms): 12 s on 4 vCPUs (AMD EPYC).", "r²SCAN single point (32 atoms, 24 k-points, spin-polarised): 37 s on 4 vCPUs (AMD EPYC).", "r²SCAN single point (32 atoms, 90 k-points): 12 s on 16 vCPUs (AMD EPYC).", "r²SCAN relaxation (32 atoms, 24 k-points, 6 steps): 15 s on 16 vCPUs (AMD EPYC).", "r²SCAN single point with band energies (32 atoms, 24 k-points, bands at 57 k-points): 23 s on 16 vCPUs (AMD EPYC).", "r²SCAN single point with band energies (32 atoms, 24 k-points, bands at 8 k-points): 23 s on 4 vCPUs (AMD EPYC).", "Together these used 18 vCPU-minutes."]}}